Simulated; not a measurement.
{"formula": "C14H13Cl2NO4", "space_group": "P-1", "property": "band gap", "method": {"name": "HSE06, without phonons or spin–orbit coupling, but for the values that name the coupling", "program": "dft", "known_error": "In our tests on crystals of molecules or rare-gas atoms, HSE06's gap was 2 to 4.6 eV narrower than our G₀W₀'s and 3.8 narrower than one measured band gap, though 0.3 above one edge of absorption."}, "notes": ["HSE06's band edges were sought on its k-mesh, at points where the ground state's bands lie at or near their edges, and where its own levels pointed to a narrower gap. So a place that symmetry doesn't fix is usually taken from those bands, and is only rough.", "Coordinates of k are in the reciprocal axes of the conventional cell."], "caution": "The crystal's structure or ground state is in some doubt; see the notes after the results.", "values": {"band_gap_eV": 5.15, "gap_type": "direct", "valence_top_at": "near k = (0.35, 0.06, 0.02)", "conduction_bottom_at": "near k = (0.35, 0.06, 0.02)", "least_direct_gap_eV": 5.15, "band_gap_with_spin_orbit_eV": 5.15}, "structure": {"cell": {"a": 8.94, "b": 9.251, "c": 9.235, "alpha": 80.77, "beta": 84.85, "gamma": 66.64}, "sites": [["C", "2i", -0.0223, 0.2819, 0.0524], ["C", "2i", 0.0265, 0.033, 0.2075], ["C", "2i", 0.0741, 0.1223, 0.0911], ["C", "2i", 0.0936, 0.5116, 0.3533], ["C", "2i", 0.1222, 0.8962, 0.7207], ["C", "2i", 0.1682, 0.6506, 0.8712], ["C", "2i", 0.1765, 0.358, 0.3457], ["C", "2i", 0.191, 0.5751, 0.4304], ["C", "2i", 0.2275, 0.7382, 0.7603], ["C", "2i", 0.3373, 0.3052, 0.4178], ["C", "2i", 0.3934, 0.6639, 0.6939], ["C", "2i", 0.4881, 0.8644, 0.7775], ["C", "2i", 0.5019, 0.1155, 0.7596], ["C", "2i", 0.4735, 0.2768, 0.2994], ["H", "2i", -0.0244, 0.5867, 0.3085], ["H", "2i", 0.0152, 0.3548, 0.9654], ["H", "2i", 0.1022, 0.9095, 0.2422], ["H", "2i", 0.1251, 0.641, 0.52], ["H", "2i", 0.1434, 0.2807, 0.2904], ["H", "2i", 0.1875, 0.067, 0.0309], ["H", "2i", 0.3244, 0.607, 0.2654], ["H", "2i", 0.3651, 0.1983, 0.4979], ["H", "2i", 0.3703, 0.1814, 0.7549], ["H", "2i", 0.4038, 0.6049, 0.5985], ["H", "2i", 0.4347, 0.8198, 0.311], ["H", "2i", 0.4924, 0.605, 0.897], ["H", "2i", 0.4601, 0.9081, 0.1274], ["O", "2i", 0.2515, 0.6751, 0.3361], ["O", "2i", 0.3216, 0.434, 0.4922], ["O", "2i", 0.4158, 0.8811, 0.8952], ["O", "2i", 0.4561, 0.0318, 0.2994], ["N", "2i", 0.4713, 0.4216, 0.2067], ["Cl", "2i", 0.1802, 1.0103, 0.5761], ["Cl", "2i", 0.2781, 0.4467, 0.9136]], "relaxed_in": "r²SCAN+rVV10", "starting_structure": "a measured one from the Crystallography Open Database"}, "ground_state": {"method": "r²SCAN+rVV10", "program": "dft", "energy_above_hull_meV_per_atom": 334, "band_gap_eV": 4.31, "magnetic_order": "none"}, "notes_on_the_results": {"notes": ["The valence bands are as high at the zone-boundary point k = (0.5, 0, 0), to within 0.01 eV.", "The conduction bands are as low at a point near k = (0.41, 0.18, −0.18), to within 0.01 eV.", "Spin–orbit coupling doesn't change the gap in r²SCAN on this structure, and so is taken not to change HSE06's.", "The remaining notes are on the crystal's structure and ground state.", "The crystal's relaxation moved far from the starting structure.", "Its volume ends 7% smaller than in the measured structure from which it began. The calculation leaves out thermal and zero-point expansion."]}, "run_times": {"this_property": ["HSE06 single point with band energies (68 atoms, 8 k-points, bands at 6 k-points): 59 s on 32 vCPUs (Intel Xeon).", "r²SCAN single point, 2 runs (68 atoms): 17 s (3×3×3 k-mesh) and 41 s (64 k-points) on 16 vCPUs (Intel Xeon).", "r²SCAN single point with band energies, 3 runs (68 atoms, 3×3×3 k-mesh): from 30 s (bands at 30 k-points) to 84 s (bands at 77 k-points) on 16 vCPUs (Intel Xeon), summing to 2.5 min.", "r²SCAN+SOC single point with band energies (68 atoms, 3×3×3 k-mesh, with a search for the band edges over many further k-points): 1.8 min on 16 vCPUs (Intel Xeon).", "Together these used 1.9 vCPU-hours.", "Of these, the runs added for a study of the band edges with spin–orbit coupling (methods run: r²SCAN, r²SCAN+SOC) used 85 vCPU-minutes.", "A calculation may also rest on runs that weren't added for it."]}}